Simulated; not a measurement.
{"kind": "a ferroelectric domain wall's energy and its barrier to moving", "material": "HfO₂", "phase": "the polar orthorhombic phase (Pca2₁), with its long axis a, its polar and spacer layers of oxygen stacked along b, and its polar axis c. Its non-polar parent is taken as the cubic fluorite", "condition": "a bulk crystal strained across its polar axis, by −1.5% along a and 0% along b, with c relaxed, as in a film", "wall": "180° wall on (010), with the tetragonal pattern reversed and the polar layers in register, which is locally Pbca", "domains": "B is A under the operation (a,b,−c) about a cation's site of the cubic fluorite. The tetragonal pattern is the oxygen columns' alternating shift along a.", "route": "As the wall moves, the threefold oxygens pass through the cations' plane, into the next tetrahedron along c. A layer that is half switched shears towards the monoclinic phase, and isn't counted as a form of this wall.", "method": "Plane-wave PAW DFT at 0 K, with no applied field and no zero-point energy, in our DFT code, whose builds are named with the runs below. The main method is r²SCAN+rVV10, on whose forces the structures were relaxed. The periodic cell has 132 sites and two walls, and is 55 Å long. Its first two vectors are the single domain's, and its third was free, under that domain's own stress, so that the energies are enthalpies. The two domains were joined at a plane and relaxed, from 1 start. The learned potential PET-MAD then relaxed 15 shaken or shifted copies of one wall, and found no other low form that passed our tests, which bar a sheared one. The step is a climbing elastic band of 9 images, on which one wall moves by 5.02 Å to its next like place, everywhere at once. PET-MAD relaxed 4 starting paths, and DFT 2 of them, with steps that the potential proposed. The barrier counts from the wall's own form, and a band can pass a monoclinic layer that lies lower than its images show. For those starts and steps, a rough term for long-range electric fields was added to the potential. All that was done again in r²SCAN and PBEsol, each from its own relaxed crystal. The values in LDA and HSE06 are single points on the main method's structures, stretched to each one's own lattice, which tend to agree better than separate relaxations would. Our DFT code's energies are on a 4×4×1 k-mesh through Γ, where the relaxations had it shifted, at a cutoff of 540 eV (510 in HSE06). Its search for lower electronic states was on for each of those points, which were closed shells, without spin. A real wall moves far more easily, by small nuclei and with the help of heat.", "numerical_checks": "In a few early wurtzites and PbTiO₃, VASP's wall energies and barriers on the same structures lay within 3% of these. In 19 walls a search three times as wide changed no energy by over 0.1%, and lowered no barrier by over 3.4 mJ/m² (7%). In short cells of 17 wurtzites and PbTiO₃ the RPA's wall energies lay 3 to 14% over r²SCAN's, and its barriers within 9%. In AgI, CuI and CuBr its energies were 25 to 290% higher, and its barriers up to 41%. In nine fluorites its energies lay within 3%, but for the Pbca wall's, which were about 10 mJ/m² (35 to 71%) lower, and its barriers were up to 54% higher. In longer cells GaN's values moved by under 1%, and the energy and barrier of PbTiO₃'s 90° wall by 1.5 and 11%.", "series": ["The 180° wall on (010), with the tetragonal pattern reversed and the polar layers in register, which is locally Pbca, moving so that the threefold oxygens pass through the cations' plane, into the next tetrahedron along c, in bulk HfO₂ that is strained across its polar axis, changing the strain along a"], "lab_check": "No measured wall energy, barrier or binding energy was found for HfO₂ or ZrO₂, so these values are unchecked. Of the first twelve 180° walls calculated in Hf₀.₅Zr₀.₅O₂, the main method's lowest is the one that is locally Pbca, which is the one that has been imaged (PMC8814215). That is a weak test, since earlier calculations agree. A preprint's line scans find more La at two of HfO₂'s walls than in the domains (arXiv:2603.15041), and our mark, set beforehand, was that La paired with a vacancy binds by over 0.05 eV at more than half of the walls. It does so at four of the six that were calculated, one of them by only 0.07 eV, and the other two give no binding, since the vacancy hops. That too is weak, as it tests only a sign, and our rule for telling a hop was settled after those runs.", "wall_energy_mJ_per_m2": {"r²SCAN+rVV10": -50.6, "r²SCAN": -41.9, "PBEsol": -42.1, "LDA": -47.1, "HSE06": -35.5}, "barrier_to_one_step_mJ_per_m2": {"r²SCAN+rVV10": 242.2, "r²SCAN": 250.5, "PBEsol": 238.1, "LDA": 256.0, "HSE06": 271.6}, "agreement": "The methods agree on the sign of the wall's energy, and span 30% of the largest value. The methods agree on the sign of the barrier, and span 12% of the largest value.", "frame": "The wall lies in the xy plane, with the domain A above it and B below, and a step moves it upwards, so that B grows. From the non-polar parent, A's cations are shifted against its anions towards +x, and B's towards −x, and at a 90° wall both towards +z as well. A row is a line of atoms along x.", "in_r²SCAN+rVV10": {"single_domain": {"lattice_Å": {"a": 5.153, "b": 5.018, "c": 5.067}, "tensile_stress_GPa": {"a": -5.9, "b": -1.9, "c": 0.0}, "change_of_polarisation_as_the_wall_passes_by_Berry_phases_µC_per_cm2": 135.3}, "expansion_across_the_wall_pm": -3, "offset_of_A's_cation_lattice_from_B's_along_x_and_y_pm": [-8, 0], "rows_across_the_wall": {"columns": "element, height above the wall (Å), shift along x (Å) from the middle of its four cations in the cubic parent", "rows": ["O -7.5 0.578", "O -7.5 0.580", "O -5.0 0.004", "O -5.0 0.003", "O -2.5 0.599", "O -2.5 0.610", "O 0.0 0.014", "O 0.0 -0.015", "O 2.5 -0.610", "O 2.5 -0.600", "O 5.0 -0.003", "O 5.0 -0.004", "O 7.5 -0.580", "O 7.5 -0.578"]}, "bonds_and_charges": {"about": "An ion's neighbours are the counter-ions within 1.27 times the mean of its three shortest bonds.", "in_a_domain": {"O": {"least_and_most_Bader_charge": [-1.37, -1.36]}, "Hf": {"ions_by_number_of_neighbours": {"7": 4}, "shortest_mean_longest_bond_Å": [2.026, 2.136, 2.218], "least_and_most_Bader_charge": [2.73, 2.73]}}, "within_2.9_Å_of_the_wall": {"O": {"least_and_most_Bader_charge": [-1.37, -1.36]}, "Hf": {"ions_by_number_of_neighbours": {"7": 4}, "shortest_mean_longest_bond_Å": [2.027, 2.134, 2.205], "least_and_most_Bader_charge": [2.73, 2.73]}}, "the_same_at_the_top_of_the_step": {"Hf": {"ions_by_number_of_neighbours": {"6": 2, "7": 4}, "shortest_mean_longest_bond_Å": [1.999, 2.124, 2.211], "least_and_most_Bader_charge": [2.72, 2.73]}, "O": {"least_and_most_Bader_charge": [-1.37, -1.35]}}}, "step": {"wall's_area_in_the_cell_Å2": 26.1, "images'_energies_meV": [0, 10, 48, 229, 394, 27, 394, 247, 45, 9, 0], "share_of_the_step's_dipole_by_formal_charges": [0.0, 0.01, 0.03, 0.13, 0.27, 0.5, 0.73, 0.86, 0.97, 0.99, 1.0], "furthest_move": "O, by 1.22 Å", "order": "The cell's 2 moving rows go partly out of step."}}, "in_r²SCAN": {"lattice_Å": {"a": 5.168, "b": 5.03, "c": 5.081}, "tensile_stress_GPa": {"a": -5.7, "b": -1.8, "c": 0.0}, "change_of_polarisation_as_the_wall_passes_by_Berry_phases_µC_per_cm2": 137.1}, "in_PBEsol": {"lattice_Å": {"a": 5.15, "b": 5.018, "c": 5.066}, "tensile_stress_GPa": {"a": -5.6, "b": -1.8, "c": 0.0}, "change_of_polarisation_as_the_wall_passes_by_Berry_phases_µC_per_cm2": 134.9}, "band_edges": {"about": "On the k-mesh, with the potentials lined up in the middles of the domains.", "r²SCAN+rVV10": {"gap_of_a_single_domain_eV": 4.983, "gap_of_the_cell_with_walls_eV": 4.897, "shifts_of_its_valence_and_conduction_edges_eV": [-0.01, -0.1]}, "HSE06": {"gap_of_a_single_domain_eV": 6.12, "gap_of_the_cell_with_walls_eV": 6.033, "shifts_of_its_valence_and_conduction_edges_eV": [-0.01, -0.1]}}, "structure_in_r²SCAN+rVV10": {"about": "The atoms within 5.5 Å of the plane where the domains were joined, in Å.", "cell": [[5.067, 0.0, 0.0], [0.0, 5.153, 0.0], [-0.001, 0.0, 55.138]], "atoms": ["O 1.313 1.348 -4.794", "O 3.846 1.228 -4.794", "O 1.312 3.927 -5.220", "O 3.845 3.802 -5.220", "Hf 0.044 2.745 -3.843", "Hf 2.578 -0.170 -3.843", "O -0.632 1.924 -2.111", "O 1.902 0.652 -2.111", "O -0.622 4.498 -2.888", "O 1.912 3.230 -2.888", "Hf 0.027 0.174 -1.156", "Hf 2.560 2.402 -1.156", "O 1.284 1.345 0.226", "O 3.817 1.231 0.226", "O 1.255 3.807 -0.229", "O 3.788 3.921 -0.229", "Hf -0.022 2.751 1.153", "Hf 2.512 -0.174 1.153", "O 0.627 1.922 2.885", "O 3.160 0.654 2.885", "O 0.636 4.501 2.108", "O 3.170 3.228 2.108", "Hf -0.039 0.169 3.840", "Hf 2.494 2.407 3.840", "O 1.227 1.225 5.217", "O 3.760 1.351 5.216", "O 1.226 3.804 4.791", "O 3.759 3.925 4.791"]}, "run_times": ["r²SCAN+rVV10 relaxation of the unit cell in our DFT code, with starts or steps proposed by the learned potential PET-MAD, and its Berry phases, 2 runs (12 atoms): 73 to 178 s each on 8 vCPUs (AMD EPYC, Intel Xeon).", "r²SCAN+rVV10 relaxations and elastic bands of a clean wall in our DFT code, with starts or steps proposed by the learned potential PET-MAD and a rough term for long-range fields (132 atoms): 16,453 s on 16 vCPUs (Intel Xeon).", "r²SCAN+rVV10 single points in our DFT code, with a search for lower electronic states (132 atoms): 1,049 s on 16 vCPUs (AMD EPYC).", "LDA relaxation of the unit cell in our DFT code, with starts or steps proposed by the learned potential PET-MAD, and its Berry phases, 2 runs (12 atoms): 55 to 106 s each on 8 vCPUs (AMD EPYC, Intel Xeon).", "LDA single points in our DFT code, with a search for lower electronic states (132 atoms): 1,015 s on 16 vCPUs (Intel Xeon).", "HSE06 relaxation of the unit cell in our DFT code, with starts or steps proposed by the learned potential PET-MAD, 2 runs (12 atoms): 63 to 90 s each on 8 vCPUs (AMD EPYC).", "HSE06 single points in our DFT code, with a search for lower electronic states (132 atoms): 14,916 s on 32 vCPUs (Intel Xeon).", "r²SCAN relaxation of the unit cell in our DFT code, with starts or steps proposed by the learned potential PET-MAD, and its Berry phases, 2 runs (12 atoms): 61 to 764 s each on 8 vCPUs (AMD EPYC, Intel Xeon).", "r²SCAN relaxations and elastic bands of a clean wall in our DFT code, with starts or steps proposed by the learned potential PET-MAD and a rough term for long-range fields (132 atoms): 8,454 s on 16 vCPUs (Intel Xeon 6975P-C).", "r²SCAN single points in our DFT code, with a search for lower electronic states (132 atoms): 2,999 s on 16 vCPUs (Intel Xeon).", "PBEsol relaxation of the unit cell in our DFT code, with starts or steps proposed by the learned potential PET-MAD, and its Berry phases, 2 runs (12 atoms): 63 to 237 s each on 8 vCPUs (AMD EPYC, Intel Xeon).", "PBEsol relaxations and elastic bands of a clean wall in our DFT code, with starts or steps proposed by the learned potential PET-MAD and a rough term for long-range fields (132 atoms): 6,220 s on 16 vCPUs (AMD EPYC).", "PBEsol single points in our DFT code, with a search for lower electronic states (132 atoms): 457 s on 16 vCPUs (Intel Xeon)."]}